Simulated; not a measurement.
{"formula": "Bi3CuO6", "space_group": "P2/m", "property": "electronic permittivity and Born charges", "method": {"name": "HSE06 perturbation theory, with the ions held, on the structure from r²SCAN", "program": "dft", "known_error": "In our tests of HSE06 on 19 crystals without moments, the electronic permittivity was typically 2% from the measured one, and at worst 35% too low."}, "notes": ["The structure's stability wasn't tested in HSE06.", "The remaining notes are on the crystal's structure and ground state.", "r²SCAN binds monovalent Cu in oxides too weakly against divalent Cu and the metal, by about 0.1 eV for each Cu atom in our test against measurement. So it makes Cu₂O unstable against CuO and Cu, though the real one is stable.", "The ground state's two gaps alone don't show whether spin–orbit coupling has inverted the bands.", "r²SCAN puts Cu's and Ag's filled d levels too high, so such a compound's gap is typically 0.8 to 1.5 eV too narrow, and can close."], "caution": "Some of these results are doubtful; see the notes after them.", "structure": {"cell": {"a": 3.979, "b": 5.561, "c": 6.758, "beta": 102.42}, "sites": [["Bi", "1a", 0, 0, 0], ["Bi", "2n", 0.3716, 0.5, 0.7267], ["Cu", "1c", 0, 0, 0.5], ["O", "2j", 0.5, 0.2643, 0], ["O", "4o", 0.0799, 0.233, 0.3221]], "relaxed_in": "r²SCAN", "starting_structure": "a calculated one, made by putting other elements into a structure from the Materials Project or the Crystallography Open Database and relaxing it with the learned potential PET-OMat"}, "values": {"electronic_permittivity": null, "refractive_index": null, "principal_refractive_indices": null, "birefringence": null, "reflectance_below_the_gap": null, "electronic_polarisability_Å3_per_formula_unit": null, "electronic_permittivity_tensor": null, "born_charges_e": null}, "ground_state": {"method": "r²SCAN", "program": "dft", "energy_above_hull_meV_per_atom": 56, "magnetic_order": "none"}, "notes_on_the_results": {"notes": ["The numbers that follow are only as calculated, and are too unsure to count as results. The response to a field didn't converge with the k-points of our usual mesh, and no finer one was run.", "Electronic permittivity ε∞, with the ions held: 6.96 along b, and from 5.57 to 6.93 in the plane of a and c, with a mean of 6.49. Well below the gap and above the vibrations, the mean gives a refractive index of 2.547, and the birefringence is 0.278.", "Born charges in e, as means over directions: Bi1 +5.15 (principal values +4.45, +4.51 and +6.49), Bi2 +4.58 (principal values +3.70, +4.88 and +5.17), Cu +1.54 (principal values −0.34, +2.32 and +2.63), O1 −2.96 (principal values −3.32, −3.11 and −2.45), O2 −2.48 (principal values −3.03, −2.53 and −1.89).", "Where the gap without exact exchange is narrow or closed, as it is here, HSE06's electronic permittivity can be far off.", "Spin–orbit coupling may invert the bands, and these values, which leave it out, could then be far off.", "The remaining notes are on the crystal's structure and ground state.", "The crystal's relaxation began in space group P-1 with 10 atoms in the primitive cell, and ended within 0.03 Å of the higher symmetry of space group P2/m."]}, "run_times": {"this_property": ["HSE06 single point (10 atoms, 60 k-points): 14 s on 16 vCPUs (AMD EPYC).", "HSE06 DFPT permittivity and Born charges with their ground state (10 atoms, 60 k-points): 15 min on 16 vCPUs (AMD EPYC).", "Together these used 4.0 vCPU-hours."]}}